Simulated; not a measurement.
{"formula": "MoMnPd4", "space_group": "P4/mmm", "property": "orbital make-up of the electronic states", "method": {"name": "r²SCAN, with Löwdin's projections of the states", "program": "our DFT code", "known_error": "In our tests on 61 crystals, our DFT code and VASP agreed within 0.05 eV on a centre and 1 point on a share nine times in ten, but another choice of orbitals often changes a share by 10 to 60% of itself, and typically moves a centre by 0.1 eV, or by 0.3 for an early metal's d and 0.7 for a metal's p."}, "notes": ["Our DFT code projects the states on free atoms' orbitals, made orthogonal by Löwdin's method, and our own script averages over energy, so counts and shares are approximate.", "A shell's centre is the mean energy of the middle 80% of its filled states, over all its element's atoms, and its marks are the means around their 10% and 90% points. Its count includes its share of the bonds, so a formally empty shell has one too.", "Energies are from the Fermi level, and states are counted down to −12 eV, or −17 for Mo 4d. A shell may have gaps between its marks, so its centre is a mean and needn't be a level. Weight in a distant band can pull a mark far out, and the centre too.", "Densities of states are of both spins, and are converged to about 5%, except beside narrow peaks and in dips. Those at the Fermi level are averaged over about 0.1 eV, so beside a steep edge they take in its tail.", "The rest of the states lies in shells that aren't named, such as most elements' outer s, or in no orbital, as between the atoms. Most metals' empty p shells aren't projected on, so their neighbours' counts and shares take in part of that weight.", "The remaining notes are on the crystal's structure and ground state.", "r²SCAN can give a metal moments that are too large, or that the real one lacks, and can choose the wrong order."], "structure": {"cell": {"a": 2.772, "c": 11.565}, "sites": [["Mo", "1a", 0, 0, 0], ["Mn", "1d", 0.5, 0.5, 0.5], ["Pd", "2g", 0, 0, 0.3425], ["Pd", "2h", 0.5, 0.5, 0.1655]], "relaxed_in": "r²SCAN", "starting_structure": "a calculated one from the Alexandria database"}, "values": {"filled_shells": {"Mo 4d": {"electrons_per_atom": 5.1, "centre_eV": -2.73, "lower_mark_eV": -5.2, "upper_mark_eV": -0.5}, "Mn 3d": {"electrons_per_atom": 5.4, "centre_eV": -3.31, "lower_mark_eV": -4.9, "upper_mark_eV": -1.3}, "Pd 4d": {"electrons_per_atom": 9.3, "centre_eV": -3.11, "lower_mark_eV": -5.0, "upper_mark_eV": -1.1}}, "states_at_the_fermi_level_per_eV_per_atom": 0.43, "mean_states_per_eV_per_atom_in_ranges_from_the_fermi_level": {"−1.5 to 0 eV": 0.98, "−0.3 to 0 eV": 0.48, "0 to 0.3 eV": 0.46, "0 to 1.5 eV": 0.57}, "shares_at_the_fermi_level_percent": {"Pd 4d": 45, "Mo 4d": 34, "Mn 3d": 4, "the rest": 17}, "states_at_the_fermi_level_per_eV_per_atom_of_its_element": {"Mo 4d": 0.89, "Mn 3d": 0.1, "Pd 4d": 0.29}}, "ground_state": {"method": "r²SCAN", "program": "our DFT code", "energy_above_hull_meV_per_atom": 16, "magnetic_order": "antiferromagnetic"}, "notes_on_the_results": {"notes": ["Within 1.5 eV of the Fermi level the density of states, per eV and atom and averaged over about 0.1 eV, is highest (1.49) at −1.40 eV. Within 1.5 eV of the Fermi level it is lowest (0.41) at −0.05 eV."]}, "run_times": {"this_property": ["Our DFT code, r²SCAN single point with density of states (12 atoms, 9×9×9 k-mesh, 17×17×17 k-mesh for the density of states, spin-polarised): 59 s on 16 vCPUs (AMD EPYC)."]}}